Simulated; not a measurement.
{"formula": "NaNd3GeS7", "space_group": "P6_3", "property": "lattice thermal conductivity", "of": {"temperature_K": 600}, "method": {"name": "the phonons' Boltzmann equation with three-phonon, four-phonon and isotope scattering, and wave-like tunnelling between branches, on forces from r²SCAN", "program": "Our DFT code, phono3py 4.13 and FourPhonon 1.3, with our own scripts for the force constants", "known_error": "In our test of r²SCAN near 300 K on 44 crystals that are bonded in three dimensions, it lay typically 13% above single crystals' measured values and 50% above polycrystals', and one in ten was off by a factor of 2."}, "notes": ["The crystal is taken as perfectly ordered, and any mixing of its elements on one kind of site, as in a solid solution, would usually lower the conductivity, and greatly if their masses differ widely.", "The conductivity is a mean over directions, for the perfect lattice as it is at 0 K, whether or not that survives to this temperature.", "The force constants were fitted to the forces in 58 randomly displaced supercells, with Born charges found by perturbation theory in our DFT code with r²SCAN.", "The strongest bonds set the cubic forces' share, which says little of a loosely held atom.", "The carriers' medians are weighted by the heat that each mode carries, and that of the free path needn't be the product of the other two. These medians follow whichever modes still carry the heat, so more scattering can raise them.", "Branches are counted from the lowest at each wavevector.", "The phonons' mesh has 275 wavevectors, and a listed mode's share of the heat is that of all its equivalent wavevectors together. The modes nearest Γ also stand for the longer waves that the mesh misses, so their shares, and those of the lowest frequencies, depend on the mesh.", "Tunnelling between branches is in the conductivity, and is left out of the shares of the heat and of the medians.", "The 4f levels of Nd, which scatter phonons and hold heat in a real crystal, are left out.", "An element's sites are numbered in the order in which the structure lists them.", "Wavevectors q are in the reciprocal axes of the conventional cell.", "Our tests of these vibrations against measurement had no crystal with a partly filled 4f shell in the core.", "The remaining notes are on the crystal's structure and ground state.", "Nd is calculated as trivalent, with its 4f electrons held in the core, so their moment and levels are left out. Its PAW file is pslibrary's, regenerated with an added f projector that was set by agreement with VASP.", "The gap in r²SCAN is usually too narrow, but the 4f levels that are left out, above all Pr's and Tb's, can really lie inside a wide gap, and make the real one narrower still."], "structure": {"cell": {"a": 10.282, "c": 5.846}, "sites": [["Na", "2a", 0, 0, 0], ["Nd", "6c", 0.127, 0.3603, 0.2702], ["Ge", "2b", "1/3", "2/3", 0.8542], ["S", "2b", "1/3", "2/3", 0.4806], ["S", "6c", 0.0915, 0.2576, 0.7482], ["S", "6c", 0.1075, 0.5874, 0.0082]], "relaxed_in": "r²SCAN", "starting_structure": "a calculated one from the Materials Project"}, "values": {"conductivity_W_per_m_K": 1.2, "conductivity_by_axis_W_per_m_K": {"a": 1.1, "b": 1.1, "c": 1.5}, "isotopically_pure_conductivity_W_per_m_K": 1.2, "conductivity_in_100_nm_grains_W_per_m_K": 0.97, "conductivity_by_axis_within_one_100_nm_grain_W_per_m_K": {"a": 0.85, "b": 0.85, "c": 1.2}, "frequency_below_which_heat_is_carried_in_100_nm_grains_cm-1": {"50%": 45, "90%": 115}, "percent_of_heat_by_the_lowest_three_branches_in_100_nm_grains": 72, "lattice_thermal_diffusivity_mm2_per_s": 0.66, "isochoric_heat_capacity_MJ_per_m3_K": 1.81, "heat_carriers": {"median_free_path_nm": 20, "median_speed_km_per_s": 2.6, "median_lifetime_ps": 6.6, "percent_of_heat_capacity_that_carries_half_the_heat": 0.37}, "frequency_below_which_heat_is_carried_cm-1": {"50%": 38, "90%": 92}, "percent_of_heat_by_frequency_cm-1": {"0 to 40": 52, "40 to 60": 25, "60 to 80": 10, "80 to 100": 3, "100 to 120": 2, "120 to 140": 1, "140 to 160": 2, "over 160": 5}, "percent_of_heat_by_branch": {"1": 27, "2": 26, "3": 25, "4": 4, "5": 3, "6": 1, "7 to 72": 14}, "modes_that_carry_the_most_heat": [{"branch": 3, "at": "q = (1/5, 0, 0)", "equivalent_wavevectors": 6, "frequency_cm-1": 36, "speed_km_per_s": 4.4, "lifetime_ps": 13, "percent_of_heat": 9.2}, {"branch": 3, "at": "q = (1/5, 0, 1/11)", "equivalent_wavevectors": 12, "frequency_cm-1": 45, "speed_km_per_s": 4.6, "lifetime_ps": 6.7, "percent_of_heat": 8.4}, {"branch": 2, "at": "q = (1/5, 0, 1/11)", "equivalent_wavevectors": 12, "frequency_cm-1": 26, "speed_km_per_s": 2.7, "lifetime_ps": 13, "percent_of_heat": 5.7}, {"branch": 1, "at": "q = (1/5, 0, 1/11)", "equivalent_wavevectors": 12, "frequency_cm-1": 23, "speed_km_per_s": 2.5, "lifetime_ps": 14, "percent_of_heat": 5.2}, {"branch": 1, "at": "q = (1/5, 0, 0)", "equivalent_wavevectors": 6, "frequency_cm-1": 21, "speed_km_per_s": 2.7, "lifetime_ps": 20, "percent_of_heat": 5.2}, {"branch": 3, "at": "q = (0, 0, 1/11)", "equivalent_wavevectors": 2, "frequency_cm-1": 25, "speed_km_per_s": 4.7, "lifetime_ps": 26, "percent_of_heat": 4.7}, {"branch": 2, "at": "q = (1/5, 0, 0)", "equivalent_wavevectors": 6, "frequency_cm-1": 22, "speed_km_per_s": 2.9, "lifetime_ps": 14, "percent_of_heat": 4.4}, {"branch": 2, "at": "q = (1/5, 0, 2/11)", "equivalent_wavevectors": 12, "frequency_cm-1": 37, "speed_km_per_s": 2.7, "lifetime_ps": 7.5, "percent_of_heat": 2.4}], "heat_capacity_weighted_anharmonic_linewidth_percent_of_frequency": 3.9, "cubic_forces_at_classical_thermal_displacements_percent_of_harmonic": 24, "four_phonon_percent_of_heat_carrying_phonons_scattering": 8, "tunnelling_percent_of_conductivity": 23}, "ground_state": {"method": "r²SCAN", "program": "our DFT code", "energy_above_hull_meV_per_atom": 3, "magnetic_order_without_4f_moments": "none"}, "notes_on_the_results": {"notes": ["The conductivity would be 7% higher without four-phonon scattering, and unchanged in the relaxation-time approximation.", "Our own correction for the longest sound waves, which phono3py's mesh samples poorly, gives 14% of the conductivity.", "The grains' walls are taken to scatter every phonon. The conductivity in grains includes 0.27 W/(m K) of tunnelling, which was calculated again with the walls' scattering added to the modes' widths. The values by axis within one grain include tunnelling.", "Tunnelling isn't calculated again for the mean values without four-phonon scattering and with one isotope of each element, but is held at 0.27 W/(m K).", "By the fitted force constants, the lowest optical mode at Γ is 53 cm⁻¹, moving the atoms mostly perpendicular to c, with 83% of its kinetic energy on Nd and 16% on S (11% on S2); and the lowest mode of the waves that double the cell, at M, is 45 cm⁻¹, moving the atoms mostly perpendicular to c, with 69% of its kinetic energy on Nd and 23% on S (13% on S2). A mode can be low because its atoms are heavy, so these shares needn't show which atom is held most loosely.", "A separate calculation of its harmonic spectrum, by frozen waves, found no imaginary mode at its own wavevectors."]}, "run_times": {"this_property": ["Drawing of randomly displaced supercells: 2 s on 4 vCPUs (AMD EPYC).", "Our DFT code, r²SCAN single point, 62 runs: from 12 s (72 atoms, 3 k-points) to 69 s (120 atoms, 9 k-points) on 16 vCPUs (AMD EPYC), summing to 27 min.", "Our DFT code, r²SCAN DFPT permittivity and Born charges with their ground state (24 atoms, 45 k-points, 96-point k-mesh for the field's response in a reduced basis): 5.7 min on 16 vCPUs (AMD EPYC).", "phono3py and FourPhonon, phonon Boltzmann transport with three-phonon scattering and randomly sampled four-phonon processes, after a fit of force constants to given forces (24 atoms, 275 three-phonon q-points): 3.4 min on 16 vCPUs (AMD EPYC).", "Together these used 9.5 vCPU-hours."]}}